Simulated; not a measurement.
{"series": "The ions of M(NtBu), in the gas", "what_changes": "the central atom, M", "about": "These values are gathered from the members' own records, and the series may have further members that aren't given here. A pair of members is compared in the methods that have both. The methods disagree on it if two put it in opposite orders, each by more than any stated margin, and it's otherwise too close to tell if one is within that margin. Signs are counted likewise. A percentage is null where the mean size is within the margin. Agreement between methods doesn't show that they're right.", "quantities": [{"quantity": "the vertical ionisation energy, in eV", "methods_and_checks": ["Single points in PySCF, in a triple-zeta basis with diffuse functions (quadruple zeta for CCSD(T)), on ωB97X-D3(BJ) structures, with a shared spin–orbit shift and, unless the value is vertical, zero-point energy. A member may never have been made. The check that follows covers only the members that are marked as within it. On 24 measured vertical ionisation energies of transition metals' compounds (d⁰ and d¹⁰ halides and oxides, metallocenes and two carbonyls), ωB97M-V is off by a mean of 0.22 eV (2.3%), which passes the limit of 5% that was set beforehand, as do its trends."], "members": [{"member": "Nb(NtBu)", "note": "In the reference determinant of B2GP-PLYP-D3(BJ), Nb(NtBu)⁺ at the neutral's structure is a mixture of spins (⟨S²⟩ is 2.21, against 2.00 for a pure triplet), which makes B2GP-PLYP-D3(BJ) less sure.", "ωB97M-V": 6.27, "PBE0-D3(BJ)": 6.48, "r²SCAN-D4": 6.48, "B2GP-PLYP-D3(BJ)": 6.43, "CCSD(T)": 6.46}, {"member": "Ta(NtBu)", "note": "In ωB97M-V, Ta(NtBu)⁺ at the neutral's structure is a mixture of spins (⟨S²⟩ is 0.65, against 0.00 for a pure singlet), and no energy is corrected for that.", "ωB97M-V": 6.89, "PBE0-D3(BJ)": 6.73, "r²SCAN-D4": 6.6, "B2GP-PLYP-D3(BJ)": 6.73, "CCSD(T)": 6.92}, {"member": "Mo(NtBu)", "note": "The methods disagree on the spin of Mo(NtBu): the quintet is lower in PBE0-D3(BJ) and r²SCAN-D4, by up to 0.35 eV. The relaxed Mo(NtBu) is taken as the triplet in every method. In the reference determinant of B2GP-PLYP-D3(BJ), Mo(NtBu)⁺ at the neutral's structure is a mixture of spins (⟨S²⟩ is 4.17, against 3.75 for a pure quartet), which makes B2GP-PLYP-D3(BJ) less sure. Its own record has more doubts.", "ωB97M-V": 6.01, "PBE0-D3(BJ)": 5.67, "r²SCAN-D4": 5.54, "B2GP-PLYP-D3(BJ)": 6.03, "CCSD(T)": 6.06}, {"member": "W(NtBu)", "note": "In the reference determinant of B2GP-PLYP-D3(BJ), W(NtBu) is a mixture of spins (⟨S²⟩ is 2.31, against 2.00 for a pure triplet), which makes B2GP-PLYP-D3(BJ) less sure.", "ωB97M-V": 6.76, "PBE0-D3(BJ)": 6.37, "r²SCAN-D4": 6.24, "B2GP-PLYP-D3(BJ)": 6.65, "CCSD(T)": 6.71}], "agreement": {"margin": 0.05, "all methods": {"on_each_member's_sign": {"agree": 4, "disagree": 0}, "on_each_pair's_order": {"agree": 5, "disagree": 1}}, "PBE0-D3(BJ) against ωB97M-V": {"on_each_member's_sign": {"agree": 4, "disagree": 0}, "on_each_pair's_order": {"agree": 5, "disagree": 1}, "mean_difference": -0.17, "mean_absolute_difference_as_percent_of_the_mean_size": 4.2, "mean_absolute_difference_in_changes_between_members_as_percent_of_their_mean_size": 63.3}, "r²SCAN-D4 against ωB97M-V": {"on_each_member's_sign": {"agree": 4, "disagree": 0}, "on_each_pair's_order": {"agree": 5, "disagree": 1}, "mean_difference": -0.267, "mean_absolute_difference_as_percent_of_the_mean_size": 5.7, "mean_absolute_difference_in_changes_between_members_as_percent_of_their_mean_size": 75.7}, "B2GP-PLYP-D3(BJ) against ωB97M-V": {"on_each_member's_sign": {"agree": 4, "disagree": 0}, "on_each_pair's_order": {"agree": 6, "disagree": 0}, "mean_difference": -0.0225, "mean_absolute_difference_as_percent_of_the_mean_size": 1.7, "mean_absolute_difference_in_changes_between_members_as_percent_of_their_mean_size": 34.8}, "CCSD(T) against ωB97M-V": {"on_each_member's_sign": {"agree": 4, "disagree": 0}, "on_each_pair's_order": {"agree": 6, "disagree": 0}, "mean_difference": 0.055, "mean_absolute_difference_as_percent_of_the_mean_size": 1.2, "mean_absolute_difference_in_changes_between_members_as_percent_of_their_mean_size": 23.6}}}, {"quantity": "the adiabatic ionisation energy, in eV", "methods_and_checks": ["Single points in PySCF, in a triple-zeta basis with diffuse functions (quadruple zeta for CCSD(T)), on ωB97X-D3(BJ) structures, with a shared spin–orbit shift and, unless the value is vertical, zero-point energy. A member may never have been made. Each ion has the lowest form that any start reached. Other isomers weren't searched for, and may lie lower. The check that follows covers only the members that are marked as within it. On 23 measured adiabatic ionisation energies of transition metals' compounds (small oxides, carbonyls, Cp compounds and three monofluorides), ωB97M-V is off by a mean of 0.22 eV (2.9%), which passes the limit of 5% that was set beforehand, as do its trends."], "members": [{"member": "Nb(NtBu)", "ωB97M-V": 6.26, "PBE0-D3(BJ)": 6.48, "r²SCAN-D4": 6.47, "B2GP-PLYP-D3(BJ)": 6.39, "CCSD(T)": 6.47}, {"member": "Ta(NtBu)", "note": "The methods disagree on the spin of Ta(NtBu)⁺: the triplet is lower in PBE0-D3(BJ) and r²SCAN-D4, by up to 0.06 eV. The relaxed Ta(NtBu)⁺ is taken as the singlet in every method. In ωB97M-V, Ta(NtBu)⁺ is a mixture of spins (⟨S²⟩ is 0.63, against 0.00 for a pure singlet), and no energy is corrected for that.", "ωB97M-V": 6.89, "PBE0-D3(BJ)": 6.74, "r²SCAN-D4": 6.64, "B2GP-PLYP-D3(BJ)": 6.77, "CCSD(T)": 6.97}, {"member": "Mo(NtBu)", "note": "The methods disagree on the spin of Mo(NtBu): the quintet is lower in PBE0-D3(BJ) and r²SCAN-D4, by up to 0.35 eV. The relaxed Mo(NtBu) is taken as the triplet in every method. In the reference determinant of CCSD(T), Mo(NtBu) is a mixture of spins (⟨S²⟩ is 2.23, against 2.00 for a pure triplet), which makes CCSD(T) and B2GP-PLYP-D3(BJ) less sure. Its own record has more doubts.", "ωB97M-V": 5.99, "PBE0-D3(BJ)": 5.66, "r²SCAN-D4": 5.52, "B2GP-PLYP-D3(BJ)": 6.0, "CCSD(T)": 6.04}, {"member": "W(NtBu)", "note": "In the reference determinant of B2GP-PLYP-D3(BJ), W(NtBu) is a mixture of spins (⟨S²⟩ is 2.31, against 2.00 for a pure triplet), which makes B2GP-PLYP-D3(BJ) less sure.", "ωB97M-V": 6.73, "PBE0-D3(BJ)": 6.36, "r²SCAN-D4": 6.22, "B2GP-PLYP-D3(BJ)": 6.61, "CCSD(T)": 6.69}], "agreement": {"margin": 0.05, "all methods": {"on_each_member's_sign": {"agree": 4, "disagree": 0}, "on_each_pair's_order": {"agree": 5, "disagree": 1}}, "PBE0-D3(BJ) against ωB97M-V": {"on_each_member's_sign": {"agree": 4, "disagree": 0}, "on_each_pair's_order": {"agree": 5, "disagree": 1}, "mean_difference": -0.157, "mean_absolute_difference_as_percent_of_the_mean_size": 4.1, "mean_absolute_difference_in_changes_between_members_as_percent_of_their_mean_size": 61.5}, "r²SCAN-D4 against ωB97M-V": {"on_each_member's_sign": {"agree": 4, "disagree": 0}, "on_each_pair's_order": {"agree": 5, "disagree": 1}, "mean_difference": -0.255, "mean_absolute_difference_as_percent_of_the_mean_size": 5.6, "mean_absolute_difference_in_changes_between_members_as_percent_of_their_mean_size": 75.1}, "B2GP-PLYP-D3(BJ) against ωB97M-V": {"on_each_member's_sign": {"agree": 4, "disagree": 0}, "on_each_pair's_order": {"agree": 6, "disagree": 0}, "mean_difference": -0.025, "mean_absolute_difference_as_percent_of_the_mean_size": 1.5, "mean_absolute_difference_in_changes_between_members_as_percent_of_their_mean_size": 27.8}, "CCSD(T) against ωB97M-V": {"on_each_member's_sign": {"agree": 4, "disagree": 0}, "on_each_pair's_order": {"agree": 6, "disagree": 0}, "mean_difference": 0.075, "mean_absolute_difference_as_percent_of_the_mean_size": 1.5, "mean_absolute_difference_in_changes_between_members_as_percent_of_their_mean_size": 24.6}}}, {"quantity": "the adiabatic electron affinity, in eV", "methods_and_checks": ["Single points in PySCF, in a triple-zeta basis with diffuse functions (quadruple zeta for CCSD(T)), on ωB97X-D3(BJ) structures, with a shared spin–orbit shift and, unless the value is vertical, zero-point energy. A member may never have been made. Each ion has the lowest form that any start reached. Other isomers weren't searched for, and may lie lower. The check that follows covers only the members that are marked as within it. On 36 measured adiabatic electron affinities of transition metals' compounds (mostly oxides and carbonyls, with only two halides), ωB97M-V is off by a mean of 0.20 eV (9.8%), which passes the limit of 12% that was set beforehand, as do its trends."], "members": [{"member": "Nb(NtBu)", "note": "In the reference determinant of CCSD(T), Nb(NtBu)⁻ is a mixture of spins (⟨S²⟩ is 2.29, against 2.00 for a pure triplet), which makes CCSD(T) and B2GP-PLYP-D3(BJ) less sure.", "ωB97M-V": 0.93, "PBE0-D3(BJ)": 0.71, "r²SCAN-D4": 0.69, "B2GP-PLYP-D3(BJ)": 0.77, "CCSD(T)": 1.05}, {"member": "Ta(NtBu)", "note": "In the reference determinant of CCSD(T), Ta(NtBu)⁻ is a mixture of spins (⟨S²⟩ is 2.20, against 2.00 for a pure triplet), which makes CCSD(T) and B2GP-PLYP-D3(BJ) less sure.", "ωB97M-V": 0.41, "PBE0-D3(BJ)": 0.55, "r²SCAN-D4": 0.63, "B2GP-PLYP-D3(BJ)": 0.22, "CCSD(T)": 0.5}, {"member": "Mo(NtBu)", "note": "The methods disagree on the spin of Mo(NtBu): the quintet is lower in PBE0-D3(BJ) and r²SCAN-D4, by up to 0.35 eV. The relaxed Mo(NtBu) is taken as the triplet in every method. In PBE0-D3(BJ) and r²SCAN-D4 the adiabatic affinity is above the vertical detachment energy, by up to 0.34 eV in electronic energy, which a method's own lowest structures and states couldn't give. These are single points on ωB97X-D3(BJ)'s, so at least one of the two values is poor there. Its own record has more doubts.", "ωB97M-V": 0.8, "PBE0-D3(BJ)": 0.86, "r²SCAN-D4": 1.02, "B2GP-PLYP-D3(BJ)": 0.62, "CCSD(T)": 0.77}, {"member": "W(NtBu)", "note": "In the reference determinant of B2GP-PLYP-D3(BJ), W(NtBu) is a mixture of spins (⟨S²⟩ is 2.31, against 2.00 for a pure triplet), which makes B2GP-PLYP-D3(BJ) less sure.", "ωB97M-V": 0.58, "PBE0-D3(BJ)": 0.6, "r²SCAN-D4": 0.72, "B2GP-PLYP-D3(BJ)": 0.45, "CCSD(T)": 0.58}], "agreement": {"margin": 0.05, "all methods": {"on_each_member's_sign": {"agree": 4, "disagree": 0}, "on_each_pair's_order": {"agree": 3, "disagree": 1, "too_close_to_tell": 2}}, "PBE0-D3(BJ) against ωB97M-V": {"on_each_member's_sign": {"agree": 4, "disagree": 0}, "on_each_pair's_order": {"agree": 4, "disagree": 1, "too_close_to_tell": 1}, "mean_difference": 0.0, "mean_absolute_difference_as_percent_of_the_mean_size": 16.2, "mean_absolute_difference_in_changes_between_members_as_percent_of_their_mean_size": 62.9}, "r²SCAN-D4 against ωB97M-V": {"on_each_member's_sign": {"agree": 4, "disagree": 0}, "on_each_pair's_order": {"agree": 4, "disagree": 1, "too_close_to_tell": 1}, "mean_difference": 0.085, "mean_absolute_difference_as_percent_of_the_mean_size": 30.1, "mean_absolute_difference_in_changes_between_members_as_percent_of_their_mean_size": 82.0}, "B2GP-PLYP-D3(BJ) against ωB97M-V": {"on_each_member's_sign": {"agree": 4, "disagree": 0}, "on_each_pair's_order": {"agree": 6, "disagree": 0}, "mean_difference": -0.165, "mean_absolute_difference_as_percent_of_the_mean_size": 24.3, "mean_absolute_difference_in_changes_between_members_as_percent_of_their_mean_size": 11.2}, "CCSD(T) against ωB97M-V": {"on_each_member's_sign": {"agree": 4, "disagree": 0}, "on_each_pair's_order": {"agree": 6, "disagree": 0}, "mean_difference": 0.045, "mean_absolute_difference_as_percent_of_the_mean_size": 8.8, "mean_absolute_difference_in_changes_between_members_as_percent_of_their_mean_size": 30.3}}}, {"quantity": "the peak of the total cross section for ionisation by electrons, in Å²", "methods_and_checks": ["The binary-encounter-Bethe (BEB) model, on PySCF's Hartree–Fock orbitals with its threshold moved to DFT's ionisation energy, or on G₀W₀'s levels from ωB97X-D3(BJ). Both have core potentials beyond Ne. On 1 measured peak cross section of a transition metal's compound, BEB on Hartree–Fock's levels is off by 0.30 Å² (2.0%), but that is too few to judge."], "members": [{"member": "Nb(NtBu)", "BEB on Hartree–Fock's levels": 19.1, "BEB on G₀W₀'s levels": 22.1}, {"member": "Ta(NtBu)", "BEB on Hartree–Fock's levels": 18.8, "BEB on G₀W₀'s levels": 21.1}, {"member": "Mo(NtBu)", "note": "The methods disagree on the spin of Mo(NtBu): the quintet is lower in PBE0-D3(BJ) and r²SCAN-D4, by up to 0.35 eV. The relaxed Mo(NtBu) is taken as the triplet in every method. In the reference determinant of CCSD(T), Mo(NtBu) is a mixture of spins (⟨S²⟩ is 2.23, against 2.00 for a pure triplet), which makes CCSD(T) and B2GP-PLYP-D3(BJ) less sure.", "BEB on Hartree–Fock's levels": 17.2, "BEB on G₀W₀'s levels": 21.1}, {"member": "W(NtBu)", "note": "In the reference determinant of B2GP-PLYP-D3(BJ), W(NtBu) is a mixture of spins (⟨S²⟩ is 2.31, against 2.00 for a pure triplet), which makes B2GP-PLYP-D3(BJ) less sure.", "BEB on Hartree–Fock's levels": 17.7, "BEB on G₀W₀'s levels": 21.2}], "agreement": {"BEB on G₀W₀'s levels against BEB on Hartree–Fock's levels": {"on_each_member's_sign": {"agree": 4, "disagree": 0}, "on_each_pair's_order": {"agree": 4, "disagree": 1, "too_close_to_tell": 1}, "mean_difference": 3.18, "mean_absolute_difference_as_percent_of_the_mean_size": 17.4, "mean_absolute_difference_in_changes_between_members_as_percent_of_their_mean_size": 77.9}}}, {"quantity": "the mean static electronic polarisability, in Å³", "methods_and_checks": ["ωB97M-V without its VV10 term, in PySCF, with all electrons in x2c-TZVPPall and diffuse functions. The polarisability is the electronic part alone, from the dipole in small static fields. The check that follows covers only the members that are marked as within it. On 16 measured polarisabilities (of hydrides, halides, three metallocenes and OsO4), ωB97M-V is off by a mean of 0.31 Å³ (3.6%), which passes the limit of 6% that was set beforehand, as do its trends."], "members": [{"member": "Nb(NtBu)", "ωB97M-V": 24.1}, {"member": "Ta(NtBu)", "ωB97M-V": 20.7}, {"member": "Mo(NtBu)", "note": "The methods disagree on the spin of Mo(NtBu): the quintet is lower in PBE0-D3(BJ) and r²SCAN-D4, by up to 0.35 eV. The relaxed Mo(NtBu) is taken as the triplet in every method. In the reference determinant of CCSD(T), Mo(NtBu) is a mixture of spins (⟨S²⟩ is 2.23, against 2.00 for a pure triplet), which makes CCSD(T) and B2GP-PLYP-D3(BJ) less sure.", "ωB97M-V": 24.5}, {"member": "W(NtBu)", "note": "In the reference determinant of B2GP-PLYP-D3(BJ), W(NtBu) is a mixture of spins (⟨S²⟩ is 2.31, against 2.00 for a pure triplet), which makes B2GP-PLYP-D3(BJ) less sure.", "ωB97M-V": 20.0}]}]}